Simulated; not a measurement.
{"formula": "Ba3ZnON2", "space_group": "P4/mmm", "property": "point defect", "of": {"defect": "K on Ba's site", "site": ["Ba", "1a", 0, 0, 0]}, "method": {"name": "r²SCAN supercell at one k-point, searched from several starting structures in PBEsol, relaxed in VASP, given its energies by single points in our DFT code, corrected for its size, and set against HSE06's band edges", "program": "VASP 6.6.1 for the supercells' structures, with our DFT code for their energies, our DFT code for the band edges and the permittivity, and pydefect 0.10.1 for the correction", "known_error": "Twenty-four acceptors' levels were 0.26 eV from measured ones on average, and mostly too deep; formation energies were 0.5 eV off for Schottky and Frenkel pairs, nearly all in halides, and a like calculation of neutral oxygen vacancies was 0.8 eV off. All those tests but the oxygen vacancies' had VASP's energies for the supercells, and not our DFT code's. The cells weren't relaxed again in our DFT code, which would usually change the energies only slightly."}, "notes": ["Charges from +1 to −1 were calculated, in a supercell of 56 atoms whose images lie 11.6 Å apart. There, at one mean-value k-point, away from Γ, VASP relaxed eleven defect structures with PBEsol, and then, with r²SCAN, the best at each charge that the defect held. A relaxation stops, often at its first step in the second functional, once it is predicted to gain under 4 meV more in the first or 8 meV in the second, and that gain is counted. One that runs out of steps may have up to 50 meV left. The size correction (after Kumagai and Oba) uses a static permittivity of 53 to 56 by axis. Of two sites it is on the one that is lowest at a charge of −1, by 0.33 eV in PBEsol. Its other charges were started only there, and on another site its levels may differ.", "N₂ and O₂ are taken as no richer than at 1000 K and 1 bar, and all else is at 0 K.", "Only the nearest neighbours are listed, so longer bonds may be left out."], "caution": "Some of these results are doubtful; see the notes after them.", "values": {"host_band_gap_eV": 1.29, "stable_charges": [0, -1], "transition_levels": [{"charges": "0/-1", "above_valence_band_eV": 0.0, "below_conduction_band_eV": 1.29, "kind": "shallow acceptor"}], "formation_energy_with_fermi_level_at_valence_band_top_eV": {"0": 1.91, "-1": 1.91}, "formation_energy_with_fermi_level_in_mid_gap_eV": 1.26, "growth_for_these_energies": {"favours_the_defect": "most", "chemical_potentials_from_elements_at_0_K_eV": {"K": 0.0, "Ba": -0.39}, "in_equilibrium_with": ["the phases into which the crystal would decompose, in its place", "elemental K", "N₂ gas at 1000 K and 1 bar", "solid Ba₂ZnN₂ from the Materials Project", "solid BaZn₅ from the Materials Project"]}}, "structure": {"cell": {"a": 4.107, "c": 9.167}, "sites": [["Ba", "1a", 0, 0, 0], ["Ba", "2h", 0.5, 0.5, 0.2818], ["Zn", "1b", 0, 0, 0.5], ["O", "1c", 0.5, 0.5, 0], ["N", "2g", 0, 0, 0.3011]], "relaxed_in": "r²SCAN", "starting_structure": "a calculated one from the Materials Project"}, "ground_state": {"method": "r²SCAN", "program": "our DFT code", "energy_above_hull_meV_per_atom": 9, "magnetic_order": "none"}, "notes_on_the_results": {"notes": ["Aligned by the mean electrostatic potential, HSE06's valence-band top lies 0.48 eV below r²SCAN's, and its conduction-band bottom 0.21 eV above r²SCAN's, whose gap is 0.60 eV with the supercell's settings. Unless it is said below, a deep level stays put while those edges move, so its depth changes by that edge's shift.", "The formation energies and levels are from single points in our DFT code with r²SCAN, at the same k-point, on the structures that VASP relaxed: the perfect cell's and the defect's at charges of +1 and −1. The elements' energies are our DFT code's too, as the chemical potentials are. The structures, the spins, the orbitals that decide which states count and the band masses are VASP's. So are r²SCAN's own gap and band edges above.", "The level (0/−1) is shallow: no deeper state of its hole was found by a search that began in PBEsol, and a hydrogen-like model with a calculated band mass of 0.77 free-electron masses binds it by under 0.01 eV.", "At a charge of −1, it has 2 N at 2.85 Å and 4 O at 3.03 Å, where Ba had 2 N at 2.76 Å and 4 O at 2.90 Å.", "These energies put the crystal 9 meV per atom above its competing phases of other formulas, which is within the functional's error, so it is taken as level with them, which narrows the chemical potentials' range or fixes them.", "With the Fermi level at the valence-band top, the formation energy is 5.62 eV at a charge of +1. By these runs that charge is never stable, and in a larger cell the defect may not keep it.", "The remaining notes are on the crystal's structure and ground state.", "At its size, the gap in r²SCAN is typically 20 to 40% too narrow, by our tests, and can be under half the real one."]}, "run_times": {"this_property": ["Our DFT code, r²SCAN single point (7 atoms, 64 k-points): 7 s on 4 vCPUs (Intel Xeon).", "Our DFT code, HSE06 single point with band energies (7 atoms, 147 k-points, bands at 2 k-points): 57 s on 16 vCPUs (Intel Xeon).", "Our DFT code, r²SCAN single point with band energies (7 atoms, 128 k-points, bands at 4 k-points): 9 s on 4 vCPUs (Intel Xeon).", "Our DFT code, r²SCAN DFPT Γ-point phonons, permittivity and Born charges with their ground state (7 atoms, 256 k-points, further k-points of its own for the field's response): 50 s on 16 vCPUs (AMD EPYC).", "Our DFT code, r²SCAN DFPT Γ-point phonons with their ground state (7 atoms, 968 k-points): 51 s on 16 vCPUs (AMD EPYC).", "pydefect, finite-size charge corrections, 10 runs: 1 to 3 s each on 4 vCPUs (AMD EPYC), summing to 20 s.", "Our DFT code, r²SCAN single point, 3 runs (56 atoms, 1 k-point): from 71 s to 85 s (both of those: charged cell) on 4 vCPUs (Intel Xeon), summing to 3.9 min.", "Its runs, timed or not, include those on the perfect crystal, and any on an element, but not those behind its hull of competing phases."]}}